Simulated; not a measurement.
{"material": "monolayer ZrSe₃ on VTe₂", "family": "contacts to monolayer semiconductors", "design": {"channel": "ZrSe3", "contact": "VTe2", "face": null}, "system": "monolayer ZrSe₃ on VTe₂", "channel": "ZrSe₃", "contact": "VTe₂", "contact_structure": "1T", "contact_face": "(0001)", "method": "One unstrained sheet on a slab of the contact, relaxed in r²SCAN+rVV10 by our DFT code, with 0.1 eV of Gaussian smearing, from a structure that the learned potential PET-MAD had chosen and relaxed. The free sheet's HSE06 band edges, with spin–orbit shifts from r²SCAN in VASP, are placed by the electrostatic potential at the sheet's innermost atoms. The values are the cells' weighted mean.", "check_against_measurements": {"summary": "Against published spectra of 18 monolayers on clean conductors (such as those of Bruix et al.), hole barriers were 0.20 eV off (root mean square, and 0.64 at worst), and the change from one channel to another 0.13 eV off, while three monolayer transistors' electron barriers (Xing et al. and Liu et al.) were 0.16 to 0.63 eV under the calculated ones. The change from one contact to another is much less sure: in those spectra it was 0.23 eV off, no better than predicting no change (0.20), and in devices, mostly of thicker flakes that were calculated as one sheet, it was 0.34 eV off against 0.42, a gain that rests on one laboratory's series, with only 5 of 14 large calculated changes measured at half their size or more. One more measured contact gave no result, as its relaxation didn't settle. A later comparison, with one spectrum each of MoSSe, WSSe, PtTe₂, phosphorene, arsenene and PbI₂ (such as that of Sakano et al.), was worse: their hole barriers were 0.38 eV off (0.73 for phosphorene), and a change of channel 0.41 eV, against 0.73 for predicting none. Beyond those, only the dichalcogenides of Mo and W, PtSe₂, InSe and GaSe were compared. The other properties, the metallic compounds and most of the other contacts weren't.", "properties": {"electron barrier": {"bar": "missed, with an error of 0.23 eV in a change of contact in spectra, against 0.20 for predicting no change, though it met the bar in devices and, over all the spectra, for a change of channel", "least_change_taken_as_resolved": "0.45 eV"}, "hole barrier": {"bar": "missed, with an error of 0.23 eV in a change of contact in spectra, against 0.20 for predicting no change, though it met the bar in devices and, over all the spectra, for a change of channel", "least_change_taken_as_resolved": "0.45 eV"}}, "failed": {"a barrier's change between two contacts, against spectra": "an error in a change of 0.23 eV, against a bar of 0.40 and 0.20 for predicting no change, though it beat that against devices"}}, "limits": "This is an ideal, clean and static contact to an undoped sheet, unlike a metal that is evaporated straight onto one. The free sheet's edges are moved rigidly, which leaves out the contact's screening of the gap and the mixing of their states. Barriers read from transistors can be far lower. Only pure Fe, Co and Ni have spin, and no charge density wave is looked for, though a contact's free top layer can relax into one. The sheet can shift one thin slab's work function by up to about 0.3 eV.", "definitions": "The electron barrier is the sheet's conduction edge less the Fermi level, and the hole barrier the Fermi level less its valence edge. The spacing is between the two facing planes of atoms. The work of separation parts the two without letting either relax.", "free_sheet": {"structure": "ZrSe₃ type", "lattice_A": [3.761, 5.448], "ionisation_energy_eV": 5.752, "electron_affinity_eV": 4.528}, "values": {"electron_barrier_eV": 0.389, "hole_barrier_eV": 0.835, "work_function_of_slab_underside_eV": 4.817, "vacuum_level_change_on_adding_sheet_eV": 0.11, "rigid_work_of_separation_J_per_m2": 0.286, "spacing_between_outer_planes_A": 3.628}, "cells": [{"contact_thickness": "2 layers", "contact_strains": [0.0285, -0.0256], "area_A2": 122.95, "weight": 1, "values": {"electron_barrier_eV": 0.389, "hole_barrier_eV": 0.835, "work_function_of_slab_underside_eV": 4.817, "vacuum_level_change_on_adding_sheet_eV": 0.11, "rigid_work_of_separation_J_per_m2": 0.286, "spacing_between_outer_planes_A": 3.628}, "largest_force_eV_per_A": 0.025, "structure_from_learned_potential": {"cell_A": [[7.522, 5.448, 0.0], [-7.522, 10.897, 0.0], [0.0, 0.0, 34.285]], "symbols": ["Zr", "Zr", "Se", "Se", "Se", "Se", "Se", "Se", "Zr", "Zr", "Se", "Se", "Se", "Se", "Se", "Se", "Zr", "Zr", "Se", "Se", "Se", "Se", "Se", "Se", "Zr", "Zr", "Se", "Se", "Se", "Se", "Se", "Se", "Zr", "Zr", "Se", "Se", "Se", "Se", "Se", "Se", "Zr", "Zr", "Se", "Se", "Se", "Se", "Se", "Se", "Te", "Te", "Te", "Te", "Te", "Te", "Te", "Te", "Te", "Te", "Te", "V", "V", "V", "V", "V", "V", "V", "V", "V", "V", "V", "Te", "Te", "Te", "Te", "Te", "Te", "Te", "Te", "Te", "Te", "Te", "Te", "Te", "Te", "Te", "Te", "Te", "Te", "Te", "Te", "Te", "Te", "V", "V", "V", "V", "V", "V", "V", "V", "V", "V", "V", "Te", "Te", "Te", "Te", "Te", "Te", "Te", "Te", "Te", "Te", "Te"], "positions_A": [[-1.019, 11.866, 25.637], [0.856, 14.599, 22.672], [-1.015, 13.423, 21.035], [0.861, 13.027, 27.284], [-1.05, 15.773, 21.035], [0.861, 16.132, 27.257], [-1.023, 14.592, 24.644], [0.862, 17.319, 23.645], [-1.02, 17.315, 25.636], [0.858, 20.04, 22.663], [-1.012, 18.867, 21.004], [0.859, 18.476, 27.284], [-1.018, 21.215, 21.02], [0.861, 21.581, 27.254], [-1.018, 20.039, 24.639], [0.862, 22.768, 23.641], [2.741, 6.419, 25.634], [4.625, 9.143, 22.664], [2.749, 7.979, 21.006], [4.62, 7.581, 27.282], [2.752, 10.329, 21.038], [4.624, 10.684, 27.254], [2.745, 9.143, 24.638], [4.625, 11.872, 23.643], [2.743, 11.867, 25.636], [4.622, 14.6, 22.665], [2.751, 13.414, 21.046], [4.622, 13.028, 27.282], [2.721, 15.763, 21.011], [4.624, 16.131, 27.257], [2.743, 14.593, 24.641], [4.622, 17.32, 23.646], [2.742, 17.314, 25.637], [4.612, 20.044, 22.67], [2.748, 18.876, 21.0], [4.621, 18.475, 27.285], [2.722, 21.224, 21.031], [4.621, 21.582, 27.256], [2.738, 20.039, 24.642], [4.622, 22.768, 23.644], [6.504, 11.867, 25.634], [8.384, 14.596, 22.664], [6.512, 13.428, 21.012], [8.382, 13.029, 27.281], [6.501, 15.777, 21.028], [8.386, 16.131, 27.256], [6.505, 14.591, 24.638], [8.384, 17.32, 23.647], [-0.056, -0.068, 17.321], [0.619, 3.401, 17.351], [-2.144, 5.886, 17.335], [-4.863, 8.357, 17.283], [4.046, 4.386, 17.337], [1.281, 6.869, 17.351], [-1.454, 9.349, 17.29], [-4.161, 11.815, 17.311], [4.709, 7.86, 17.353], [1.956, 10.343, 17.306], [-0.751, 12.802, 17.289], [1.312, 1.442, 15.626], [1.995, 4.901, 15.648], [-0.746, 7.359, 15.622], [-3.482, 9.852, 15.584], [5.414, 5.896, 15.641], [2.672, 8.352, 15.64], [-0.064, 10.83, 15.583], [-2.798, 13.322, 15.609], [-1.427, 3.906, 15.651], [-4.166, 6.374, 15.603], [0.618, 14.311, 15.595], [-0.734, 1.946, 13.938], [-0.045, 5.393, 13.94], [-2.781, 7.868, 13.905], [-5.527, 10.371, 13.904], [3.372, 6.393, 13.941], [0.64, 8.85, 13.917], [-2.106, 11.354, 13.893], [2.682, 2.943, 13.926], [4.059, 9.844, 13.934], [1.319, 12.335, 13.896], [-1.424, 14.831, 13.916], [0.0, 0.0, 10.406], [0.684, 3.467, 10.406], [-2.052, 5.944, 10.406], [-4.787, 8.42, 10.406], [4.103, 4.458, 10.406], [1.368, 6.934, 10.406], [-1.368, 9.411, 10.406], [-4.103, 11.887, 10.406], [4.787, 7.925, 10.406], [2.052, 10.401, 10.406], [-0.684, 12.878, 10.406], [1.368, 1.486, 8.708], [2.052, 4.953, 8.708], [-0.684, 7.429, 8.708], [-3.419, 9.906, 8.708], [5.471, 5.944, 8.708], [2.735, 8.42, 8.708], [0.0, 10.896, 8.708], [-2.735, 13.373, 8.708], [-1.368, 3.962, 8.708], [-4.103, 6.439, 8.708], [0.684, 14.364, 8.708], [-0.684, 1.981, 7.0], [0.0, 5.448, 7.0], [-2.735, 7.925, 7.0], [-5.471, 10.401, 7.0], [3.419, 6.439, 7.0], [0.684, 8.915, 7.0], [-2.052, 11.392, 7.0], [2.735, 2.972, 7.0], [4.103, 9.906, 7.0], [1.368, 12.382, 7.0], [-1.368, 14.859, 7.0]]}, "structure_after_dft": {"cell_A": [[7.522, 5.448, 0.0], [-7.522, 10.897, 0.0], [0.0, 0.0, 34.285]], "symbols": ["Zr", "Zr", "Se", "Se", "Se", "Se", "Se", "Se", "Zr", "Zr", "Se", "Se", "Se", "Se", "Se", "Se", "Zr", "Zr", "Se", "Se", "Se", "Se", "Se", "Se", "Zr", "Zr", "Se", "Se", "Se", "Se", "Se", "Se", "Zr", "Zr", "Se", "Se", "Se", "Se", "Se", "Se", "Zr", "Zr", "Se", "Se", "Se", "Se", "Se", "Se", "Te", "Te", "Te", "Te", "Te", "Te", "Te", "Te", "Te", "Te", "Te", "V", "V", "V", "V", "V", "V", "V", "V", "V", "V", "V", "Te", "Te", "Te", "Te", "Te", "Te", "Te", "Te", "Te", "Te", "Te", "Te", "Te", "Te", "Te", "Te", "Te", "Te", "Te", "Te", "Te", "Te", "V", "V", "V", "V", "V", "V", "V", "V", "V", "V", "V", "Te", "Te", "Te", "Te", "Te", "Te", "Te", "Te", "Te", "Te", "Te"], "positions_A": [[-1.024, 11.863, 25.532], [0.853, 14.594, 22.592], [-1.028, 13.416, 20.977], [0.858, 13.038, 27.16], [-1.05, 15.768, 20.973], [0.857, 16.136, 27.166], [-1.025, 14.589, 24.578], [0.857, 17.312, 23.55], [-1.024, 17.312, 25.538], [0.856, 20.031, 22.593], [-1.019, 18.855, 20.953], [0.858, 18.485, 27.167], [-1.009, 21.207, 20.962], [0.855, 21.589, 27.166], [-1.022, 20.037, 24.578], [0.858, 22.763, 23.548], [2.736, 6.418, 25.537], [4.625, 9.134, 22.592], [2.737, 7.975, 20.941], [4.618, 7.591, 27.167], [2.766, 10.328, 20.983], [4.618, 10.692, 27.161], [2.738, 9.14, 24.572], [4.623, 11.866, 23.546], [2.739, 11.866, 25.53], [4.62, 14.596, 22.578], [2.734, 13.402, 20.986], [4.618, 13.04, 27.162], [2.726, 15.753, 20.928], [4.62, 16.136, 27.163], [2.741, 14.591, 24.569], [4.614, 17.312, 23.546], [2.738, 17.31, 25.536], [4.61, 20.036, 22.597], [2.738, 18.874, 20.938], [4.619, 18.485, 27.164], [2.723, 21.225, 20.98], [4.617, 21.587, 27.167], [2.734, 20.036, 24.581], [4.617, 22.761, 23.553], [6.5, 11.867, 25.534], [8.384, 14.591, 22.582], [6.498, 13.419, 20.943], [8.378, 13.042, 27.166], [6.512, 15.771, 20.948], [8.381, 16.138, 27.159], [6.499, 14.589, 24.566], [8.378, 17.314, 23.548], [-0.085, -0.01, 17.347], [0.58, 3.42, 17.396], [-2.201, 5.834, 17.371], [-4.928, 8.328, 17.226], [4.012, 4.428, 17.376], [1.227, 6.83, 17.395], [-1.528, 9.293, 17.274], [-4.187, 11.858, 17.302], [4.657, 7.85, 17.396], [1.894, 10.273, 17.327], [-0.792, 12.803, 17.232], [1.289, 1.565, 15.634], [1.958, 4.908, 15.646], [-0.783, 7.211, 15.614], [-3.555, 9.902, 15.58], [5.382, 5.967, 15.646], [2.615, 8.237, 15.631], [-0.096, 10.719, 15.575], [-2.848, 13.474, 15.614], [-1.467, 3.846, 15.648], [-4.187, 6.207, 15.594], [0.541, 14.456, 15.602], [-0.757, 1.956, 13.911], [-0.083, 5.343, 13.913], [-2.831, 7.837, 13.967], [-5.56, 10.428, 13.902], [3.342, 6.372, 13.911], [0.591, 8.783, 13.919], [-2.127, 11.388, 13.937], [2.657, 2.978, 13.894], [4.018, 9.772, 13.917], [1.285, 12.34, 13.98], [-1.455, 14.884, 13.891], [0.0, 0.0, 10.53], [0.684, 3.467, 10.53], [-2.052, 5.944, 10.53], [-4.787, 8.42, 10.53], [4.103, 4.458, 10.53], [1.368, 6.934, 10.53], [-1.368, 9.411, 10.53], [-4.103, 11.887, 10.53], [4.787, 7.925, 10.53], [2.052, 10.401, 10.53], [-0.684, 12.878, 10.53], [1.368, 1.486, 8.837], [2.052, 4.953, 8.837], [-0.684, 7.429, 8.837], [-3.419, 9.906, 8.837], [5.471, 5.944, 8.837], [2.735, 8.42, 8.837], [0.0, 10.896, 8.837], [-2.735, 13.373, 8.837], [-1.368, 3.962, 8.837], [-4.103, 6.439, 8.837], [0.684, 14.364, 8.837], [-0.684, 1.981, 7.12], [0.0, 5.448, 7.12], [-2.735, 7.925, 7.12], [-5.471, 10.401, 7.12], [3.419, 6.439, 7.12], [0.684, 8.915, 7.12], [-2.052, 11.392, 7.12], [2.735, 2.972, 7.12], [4.103, 9.906, 7.12], [1.368, 12.382, 7.12], [-1.368, 14.859, 7.12]]}}], "notes_on_the_results": {"notes": ["the contact's top layer has distorted, by up to 0.17 Å, as in a charge density wave that fits this cell or by the sheet's pull, while the slab's bottom was held flat, so the barriers and the step in the vacuum level include any change that this makes in the contact"]}, "run_times": ["starting structure from the learned potential PET-MAD (114 atoms): 46 s on 16 vCPUs (AMD EPYC).", "r²SCAN+rVV10 relaxation in our DFT code (114 atoms): 974 s on 60 vCPUs (AMD EPYC).", "r²SCAN+rVV10 single point in our DFT code (114 atoms): 169 s on 60 vCPUs (AMD EPYC).", "r²SCAN+rVV10 single points on the whole and its two parts in our DFT code (114 atoms): 119 s on 60 vCPUs (AMD EPYC)."]}